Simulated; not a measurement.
{"formula": "CsYP2Se4S3", "space_group": "C2", "property": "refractive index and optical absorption", "method": {"name": "r²SCAN+rVV10 by independent particles, moved to HSE06's gap, without excitons, local fields, phonons or spin–orbit coupling", "program": "dft", "known_error": "In our tests on 54 crystals with direct gaps over 1.2 eV, it missed the refractive index measured below the gap by 3% on average, while Abbe numbers were about a quarter too high, and absorption near the edge was often only half the measured."}, "notes": ["Local fields, which are strong in a molecule or a molecular ion, would lower the index most along its bonds, and can halve the birefringence.", "The onsets share the error of HSE06's gap. In our tests on 150 semiconductors to which it gave 1 to 4 eV, HSE06 missed the measured gap by 0.3 eV on average, and was up to about 1 eV too narrow in ionic ones.", "The remaining notes are on the crystal's structure and ground state.", "The gap in r²SCAN+rVV10 is typically 20 to 30% too narrow, by our tests."], "structure": {"cell": {"a": 9.246, "b": 10.364, "c": 6.723, "beta": 101.22}, "sites": [["Cs", "2a", 0, 0, 0], ["Y", "2b", 0, 0.6009, 0.5], ["P", "4c", 0.1878, 0.2529, 0.5935], ["Se", "4c", 0.166, 0.6319, 0.1887], ["Se", "4c", 0.2213, 0.7828, 0.6785], ["S", "2b", 0, 0.1284, 0.5], ["S", "4c", 0.1315, 0.4063, 0.7475]], "relaxed_in": "r²SCAN+rVV10", "starting_structure": "a calculated one from the Open Quantum Materials Database"}, "values": {"refractive_index_at_long_wavelengths": 2.28, "electronic_permittivity": 5.21, "refractive_index_at_589_nm": 2.43, "refractive_index_at_589_nm_by_polarisation": {"along b": 2.34, "along c": 2.43, "perpendicular to the bc plane": 2.5}, "birefringence_at_long_wavelengths": 0.099, "birefringence_at_589_nm": 0.158, "abbe_number": null, "onset_of_direct_absorption_at_1_per_μm_eV": 2.74, "onset_above_band_gap_eV": 0.25, "onset_of_direct_absorption_at_10_per_μm_eV": 3.35, "direct_absorption_at_589_nm_per_μm": 0, "efficiency_of_an_ideal_solar_cell_0.5_μm_thick_by_direct_absorption_percent": 9.4}, "ground_state": {"method": "r²SCAN+rVV10", "program": "dft", "energy_above_hull_meV_per_atom": 41, "magnetic_order": "none"}, "notes_on_the_results": {"notes": ["Every transition is moved up by 0.63 eV, which makes the least direct gap 2.50 eV, as in HSE06. That is also its band gap.", "The transition across r²SCAN+rVV10's least direct gap, at Γ, is weak: its Kane energy 2|p|²/m is 0.26 eV, as a mean over polarisations. The first transition at that point whose mean Kane energy is 1 eV or more lies 0.98 eV higher.", "Some polarisation reaches 1 per μm at 2.51 eV, and at 3.02 eV all of them do, a spread of 0.51 eV. The first polarisation lies nearly perpendicular to the bc plane and the last along b, 90° apart.", "Up to 9 eV, the mean ε₂, smoothed by 0.1 eV, has peaks of 5.6 at 5.1 eV and 7.2 at 7.4 eV.", "The mean index rises by 0.1578 from 656 to 486 nm, for an Abbe number of 9.1, which doesn't count, since the crystal absorbs at or near those wavelengths.", "Sunlight (AM1.5G) offers 6.3 mA/cm² above the band gap of 2.50 eV, of which a film 500 nm thick on a mirror, with no reflection at its front, absorbs 4.7. With only the radiative loss of a perfect absorber with that gap, a film's efficiency would be 9.4%."]}, "run_times": {"this_property": ["HSE06 single point with band energies (11 atoms, 36 k-points, bands at 5 k-points): 45 s on 16 vCPUs (Intel Xeon).", "r²SCAN+rVV10 single point with independent-particle optics (11 atoms, 54 k-points, 118 bands, k·p interpolation between the k-points): 2.1 min on 4 vCPUs (Intel Xeon).", "r²SCAN+rVV10 single point with independent-particle optics (11 atoms, 54 k-points, 1 k-point for the optics, 26 empty bands): 90 s on 4 vCPUs (Intel Xeon).", "Together these used 27 vCPU-minutes."]}}